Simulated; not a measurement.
{"formula": "CsCuF3", "space_group": "I4/mcm", "property": "refractive index and optical absorption", "method": {"name": "r²SCAN by independent particles, moved to HSE06's gap, without excitons, local fields, phonons or spin–orbit coupling", "program": "dft", "known_error": "We have no test on magnets, and in our tests on 54 other crystals with direct gaps over 1.2 eV, it missed the refractive index measured below the gap by 3% on average."}, "notes": ["The onsets share the error of HSE06's gap. In our tests on 44 magnetic insulators of 3d metals, HSE06 missed the measured gap, mostly an edge of absorption, by 0.7 eV on average, and was usually too wide.", "The remaining notes are on the crystal's structure and ground state.", "r²SCAN can choose the wrong magnetic order, or give one to a crystal that really has none."], "caution": "Some of these results are doubtful; see the notes after them.", "structure": {"cell": {"a": 6.445, "c": 7.874}, "sites": [["Cs", "4a", 0, 0, 0.25], ["Cu", "4d", 0, 0.5, 0], ["F", "4b", 0, 0.5, 0.25], ["F", "8h", 0.2031, 0.7031, 0]], "relaxed_in": "r²SCAN", "starting_structure": "a calculated one, made by putting other elements into a structure from the Materials Project or the Crystallography Open Database and relaxing it with the learned potential PET-OMat"}, "values": {"refractive_index_at_long_wavelengths": 1.6, "electronic_permittivity": 2.56, "refractive_index_at_589_nm": 1.62, "refractive_index_at_589_nm_by_polarisation": {"across c": 1.58, "along c": 1.71}, "birefringence_at_long_wavelengths": 0.108, "birefringence_at_589_nm": 0.127, "abbe_number": 36, "onset_of_direct_absorption_at_1_per_μm_eV": 5.01, "onset_above_band_gap_eV": 0.1, "onset_of_direct_absorption_at_10_per_μm_eV": 5.12, "direct_absorption_at_589_nm_per_μm": 0, "efficiency_of_an_ideal_solar_cell_0.5_μm_thick_by_direct_absorption_percent": 0.0}, "ground_state": {"method": "r²SCAN", "program": "dft", "energy_above_hull_meV_per_atom": 0, "magnetic_order": "antiferromagnetic"}, "notes_on_the_results": {"notes": ["Every transition is moved up by 2.94 eV, which makes the least direct gap 4.91 eV, as in HSE06. That is also its band gap.", "The transition across r²SCAN's least direct gap is forbidden or nearly so: its Kane energy 2|p|²/m is under 0.01 eV. The first transition at that point whose mean Kane energy is 1 eV or more lies 0.36 eV higher.", "The polarisations' onsets lie close together: their spread, from where one reaches 1 per μm to where all do, is 0.03 eV.", "Up to 12 eV, the mean ε₂, smoothed by 0.1 eV, has 5 peaks, of which the lowest in energy and the most prominent are 4.9 at 5.3 eV, 0.50 at 7.8 eV, 1.4 at 8.5 eV and 1.1 at 10.9 eV.", "The shift exceeds the gap that it corrects, so the strength of the absorption near the edge is uncertain. Where that absorption is strong, the index is uncertain too, even at long wavelengths. In a magnet one shift for all transitions is crude, and those within an ion's own shell, which colour many such crystals, are missing.", "The remaining notes are on the crystal's structure and ground state.", "Without a U, the gap in r²SCAN of a compound with moments on an open d shell can be several times too narrow."]}, "run_times": {"this_property": ["HSE06 single point with band energies (20 atoms, 32 k-points, bands at 1 k-point, spin-polarised): 41 s on 16 vCPUs (Intel Xeon).", "r²SCAN single point with independent-particle optics (20 atoms, 108 k-points, 165 bands, k·p interpolation between the k-points, spin-polarised): 58 s on 16 vCPUs (Intel Xeon).", "r²SCAN single point with independent-particle optics (20 atoms, 108 k-points, 1 k-point for the optics, 31 empty bands, spin-polarised): 24 s on 16 vCPUs (Intel Xeon).", "Together these used 33 vCPU-minutes."]}}